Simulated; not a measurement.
{"formula": "MnNb3O8", "space_group": "Cm", "property": "effective masses", "method": {"name": "r²SCAN+U without spin–orbit coupling or phonons, as the bare bands' conductivity masses, averaged over each edge's carriers at 300 K", "program": "The DFT code and BoltzTraP2 26.3.1", "known_error": "Our tests don't cover masses that fail their checks, or that are from a gap under 0.1 eV."}, "notes": ["These masses can depend strongly on the U, and with the same U two codes differed by a quarter in one of our tests. Real carriers in such a crystal may hop as small polarons, which are left out.", "The remaining notes are on the crystal's structure and ground state.", "In our tests on oxides, the gap in r²SCAN with a U missed measured ones by 0.5 eV on average, and was about as often too wide as too narrow.", "r²SCAN+U can choose the wrong magnetic order, or give one to a crystal that really has none."], "caution": "Some of these results are doubtful; see the notes after them.", "structure": {"cell": {"a": 12.959, "b": 3.888, "c": 6.83, "beta": 106.57}, "sites": [["Mn", "2a", 0, 0, 0], ["Nb", "2a", 0.092, 0, 0.5745], ["Nb", "2a", 0.2941, 0, 0.0064], ["Nb", "2a", 0.3884, 0, 0.5887], ["O", "2a", 0.0627, 0, 0.3051], ["O", "2a", 0.144, 0, 0.9163], ["O", "2a", 0.2479, 0, 0.6469], ["O", "2a", 0.3306, 0, 0.2995], ["O", "2a", 0.4349, 0, 0.9142], ["O", "2a", 0.5534, 0, 0.6014], ["O", "2a", 0.8178, 0, 0.001], ["O", "2a", 0.9339, 0, 0.6187]], "relaxed_in": "r²SCAN+U (U = 1.7 eV on Mn)", "starting_structure": "a calculated one from the Alexandria database"}, "values": {"electron_mass_mₑ": null, "hole_mass_mₑ": null}, "ground_state": {"method": "r²SCAN+U", "program": "dft", "energy_above_hull_meV_per_atom": 60, "magnetic_order": "ferrimagnetic", "kind_of_order_is_decided_in_this_method": false}, "notes_on_the_results": {"notes": ["Carrier masses, by BoltzTraP2 on the DFT code's bands in r²SCAN+U without spin–orbit coupling, whose gap is 0.08 eV. They are averaged over the carriers in all of a band edge's valleys at 300 K, with one relaxation time. The figures in these notes are only a guide, and aren't given as values.", "Electrons: 0.60 mₑ along b, 9.43 at 16° from the normal to the bc plane and 21.1 at 16° from c, with a harmonic mean of 1.65. Their density-of-states mass, that of one band with both spins which would hold as many carriers as all their valleys do, is 2.44 mₑ. At the edge's own wavevector, the next band of its spin lies 0.60 eV higher. Among the states within 0.1 eV of the edge, that vertical distance falls to about 0.14 eV. The other spin's edge lies about 0.07 eV higher.", "Holes: 0.47 mₑ along b, 17.0 along a and 35.8 normal to the ab plane, with a harmonic mean of 1.36. Their density-of-states mass, that of one band with both spins which would hold as many carriers as all their valleys do, is 5.31 mₑ. At the edge's own wavevector, the next band of its spin lies 0.07 eV lower. Among the states within 0.1 eV of the edge, that vertical distance falls to about 0.01 eV. The other spin's edge lies about 1.98 eV lower.", "The magnetic cell is twice as large as the crystal's primitive cell. That folds the bands, so the next band can be the same one, brought from another wavevector.", "The interpolation failed our checks on a uniform k-mesh of 180 points, so these masses are from one of 486, with any finer points near the band edges.", "With a gap under 0.1 eV the masses are unsure, since a slight error in the levels could close it, or change a light mass greatly.", "A check of the slopes at some points suggests that the interpolation makes the holes about 9% too heavy.", "The remaining notes are on the crystal's structure and ground state.", "The magnetic order is undecided, since the lowest states are too close to rank with confidence."]}, "run_times": {"this_property": ["r²SCAN+U single point with band energies, 12 runs (24 atoms, 320 k-points, spin-polarised): from 93 s (bands at 1 k-point) to 17 min (bands at 244 k-points) on 16 vCPUs, summing to 56 min.", "BoltzTraP2, band interpolation and Boltzmann transport (24 atoms, 7 bands, 622 irreducible k-points): 8 s on 4 vCPUs (Intel Xeon).", "BoltzTraP2, band interpolation and Boltzmann transport (24 atoms, 7 bands, 1,785 irreducible k-points): 31 s on 32 vCPUs (AMD EPYC).", "Together these used 15 vCPU-hours."]}}